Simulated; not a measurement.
{"material": "amorphous Al₀.₅Pr₀.₅O₁.₂₉N₀.₁₄ on 4H-SiC", "family": "amorphous insulators on GaN and silicon carbide", "design": {"channel": "4H-SiC", "host": "Al", "guest": "Pr", "share": 0.5, "nitrogen": 0.1}, "what": "one periodic stack of amorphous Al₀.₅Pr₀.₅O₁.₂₉N₀.₁₄ and 4H-SiC(0001), with two interfaces", "formula": "Al21Pr21C120H24N8O63Si120", "method": "Quenched from the melt with the learned potential PET-MAD, and partly relaxed in r²SCAN (our DFT code) with the channel's inner planes held. The barriers use this stack's line-up, HSE06 edges for the channel, and dielectric-dependent PBE0 edges for the vibrating glass. The channel is two mirrored halves, whose backs are capped with hydrogen and face each other across a gap.", "check_against_measurements": {"summary": "Barriers for holes were compared with 18 photoemission values from three groups, mostly of simple oxides on GaN. A change of insulator within one group's values was 0.63 eV off, against 1.03 eV for predicting no change, but among the metal oxides alone it was hardly better than predicting no change. Barriers for electrons failed the same check (1.6 eV off, no better than no change), and oxynitrides, the interface's own dipole and the other properties are unchecked.", "properties": {"barrier for holes": {"bar": "missed, with an error in a change of 0.63 eV, where 0.5 was allowed and predicting no change gives 1.03", "least_change_taken_as_resolved": "0.65 eV"}}, "failed": {"barrier for electrons": "an error in a change of 1.63 eV, against a bar of 0.50 and 1.60 for predicting no change"}}, "known_limit": "Against 12 measured cases on GaN and SiC, ten of this method's conduction edges were within about 0.8 eV, as often high as low. MgO's was about 3 eV too low, and that of an oxide of Al and Ti 1.5 eV too high. So a change in the barrier for electrons between insulators was no better than predicting none. Where our DFT code holds a lanthanide's 4f shell in the core, it uses pslibrary's PAW files with an added f projector. That projector was set by agreement with VASP, so a repeat in VASP isn't wholly independent.", "caveats": ["The learned potential treated Pr as La. DFT has Pr with its 4f shell in the core, so the edges leave out any 4f levels.", "By our own rule, a cell is partly crystallised if its cations' strongest Bragg peak is over half a perfect crystal's. Glassy ones have 0.15 to 0.4 of it, and some lie between.", "The hybrid's gaps of these glasses can miss those of real films by about 2 eV either way. Silica's is 9.9 eV against a measured 8.9 (Afanas'ev and Stesmans, 2000), and MgO's barriers on GaN are 2.3 eV for holes and 0.1 for electrons, against a measured 1.2 and 2.8 (Supardan and colleagues, 2019)."], "against_photoemission": "This very pair wasn't compared. In the check's Al₂O₃ on 4H-SiC, the insulator's conduction edge over the channel's valence edge is 0.82 eV below one group's measured value, and the barrier for holes is 0.71 eV above one group's measured value. In the check's Al₂Hf₂O₇ on 4H-SiC, the insulator's conduction edge over the channel's valence edge is 0.24 eV below one group's measured value, and the barrier for holes is 1.01 eV above one group's measured value. Nitrogen moves the valence edge, and this design may miss by another amount.", "quench_ps": 13.8, "partly_crystallised": false, "strongest_bragg_peak_of_the_cations": 0.187, "barriers_ev": {"electrons": 1.113, "holes": 0.881}, "r2scan_gap_at_one_k_point_ev": 1.878, "largest_force_left_ev_angstrom": 0.057, "structure_from_learned_potential": {"lattice_angstrom": [[9.228, 5.328, 0.0], [-9.228, 5.328, 0.0], [0.0, 0.0, 46.484]], "sites_fractional": [["Si", 0.9966, 0.4978, 0.5873], ["Si", 0.1644, 0.8323, 0.5882], ["Si", 0.0012, 0.0012, 0.5888], ["Si", 0.1659, 0.339, 0.5941], ["Si", 0.3353, 0.6693, 0.5909], ["Si", 0.3341, 0.1675, 0.5919], ["Si", 0.4977, 0.5, 0.59], ["Si", 0.6663, 0.8342, 0.5892], ["Si", 0.4991, 0.0003, 0.5867], ["Si", 0.6669, 0.3369, 0.5886], ["Si", 0.832, 0.6689, 0.5898], ["Si", 0.8332, 0.1668, 0.5895], ["C", 0.1669, 0.6668, 0.5763], ["C", 0.3314, 0.0002, 0.5761], ["C", 0.1686, 0.1708, 0.578], ["C", 0.3325, 0.5015, 0.5773], ["C", 0.5005, 0.8343, 0.5754], ["C", 0.4985, 0.3332, 0.5765], ["C", 0.6647, 0.6672, 0.5766], ["C", 0.8337, 0.0006, 0.576], ["C", 0.667, 0.1692, 0.5761], ["C", 0.831, 0.5017, 0.5751], ["C", 0.9995, 0.8338, 0.5754], ["C", 0.9991, 0.3317, 0.5763], ["Si", 0.1671, 0.6667, 0.5353], ["Si", 0.3325, 0.0003, 0.5351], ["Si", 0.1676, 0.1684, 0.5365], ["Si", 0.3327, 0.4998, 0.5362], ["Si", 0.4999, 0.8327, 0.535], ["Si", 0.4991, 0.3332, 0.5356], ["Si", 0.666, 0.6666, 0.5356], ["Si", 0.8336, 0.0002, 0.5353], ["Si", 0.6672, 0.1676, 0.535], ["Si", 0.8325, 0.5003, 0.5349], ["Si", 0.9998, 0.8332, 0.535], ["Si", 0.0003, 0.3324, 0.5356], ["C", 0.1667, 0.5, 0.522], ["C", 0.3333, 0.8333, 0.522], ["C", 0.1667, 1.0, 0.522], ["C", 0.3333, 0.3333, 0.522], ["C", 0.5, 0.6667, 0.522], ["C", 0.5, 0.1667, 0.522], ["C", 0.6667, 0.5, 0.522], ["C", 0.8333, 0.8333, 0.522], ["C", 0.6667, 1.0, 0.522], ["C", 0.8333, 0.3333, 0.522], ["C", 0.0, 0.6667, 0.522], ["C", 0.0, 0.1667, 0.522], ["Si", 0.1667, 0.5, 0.4812], ["Si", 0.3333, 0.8333, 0.4812], ["Si", 0.1667, 1.0, 0.4812], ["Si", 0.3333, 0.3333, 0.4812], ["Si", 0.5, 0.6667, 0.4812], ["Si", 0.5, 0.1667, 0.4812], ["Si", 0.6667, 0.5, 0.4812], ["Si", 0.8333, 0.8333, 0.4812], ["Si", 0.6667, 1.0, 0.4812], ["Si", 0.8333, 0.3333, 0.4812], ["Si", 0.0, 0.6667, 0.4812], ["Si", 0.0, 0.1667, 0.4812], ["C", 0.1667, 0.6667, 0.4676], ["C", 0.3333, 0.0, 0.4676], ["C", 0.1667, 0.1667, 0.4676], ["C", 0.3333, 0.5, 0.4676], ["C", 0.5, 0.8333, 0.4676], ["C", 0.5, 0.3333, 0.4676], ["C", 0.6667, 0.6667, 0.4676], ["C", 0.8333, 0.0, 0.4676], ["C", 0.6667, 0.1667, 0.4676], ["C", 0.8333, 0.5, 0.4676], ["C", 0.0, 0.8333, 0.4676], ["C", 0.0, 0.3333, 0.4676], ["Si", 0.1667, 0.6667, 0.427], ["Si", 0.3333, 0.0, 0.427], ["Si", 0.1667, 0.1667, 0.427], ["Si", 0.3333, 0.5, 0.427], ["Si", 0.5, 0.8333, 0.427], ["Si", 0.5, 0.3333, 0.427], ["Si", 0.6667, 0.6667, 0.427], ["Si", 0.8333, 0.0, 0.427], ["Si", 0.6667, 0.1667, 0.427], ["Si", 0.8333, 0.5, 0.427], ["Si", 0.0, 0.8333, 0.427], ["Si", 0.0, 0.3333, 0.427], ["C", 1.0, 0.5, 0.4136], ["C", 0.1667, 0.8333, 0.4136], ["C", 0.0, 0.0, 0.4136], ["C", 0.1667, 0.3333, 0.4136], ["C", 0.3333, 0.6667, 0.4136], ["C", 0.3333, 0.1667, 0.4136], ["C", 0.5, 0.5, 0.4136], ["C", 0.6667, 0.8333, 0.4136], ["C", 0.5, 1.0, 0.4136], ["C", 0.6667, 0.3333, 0.4136], ["C", 0.8333, 0.6667, 0.4136], ["C", 0.8333, 0.1667, 0.4136], ["Si", 1.0, 0.5, 0.3729], ["Si", 0.1667, 0.8333, 0.3729], ["Si", 0.0, 0.0, 0.3729], ["Si", 0.1667, 0.3333, 0.3729], ["Si", 0.3333, 0.6667, 0.3729], ["Si", 0.3333, 0.1667, 0.3729], ["Si", 0.5, 0.5, 0.3729], ["Si", 0.6667, 0.8333, 0.3729], ["Si", 0.5, 1.0, 0.3729], ["Si", 0.6667, 0.3333, 0.3729], ["Si", 0.8333, 0.6667, 0.3729], ["Si", 0.8333, 0.1667, 0.3729], ["C", 0.1667, 0.6667, 0.3593], ["C", 0.3333, 0.0, 0.3593], ["C", 0.1667, 0.1667, 0.3593], ["C", 0.3333, 0.5, 0.3593], ["C", 0.5, 0.8333, 0.3593], ["C", 0.5, 0.3333, 0.3593], ["C", 0.6667, 0.6667, 0.3593], ["C", 0.8333, 0.0, 0.3593], ["C", 0.6667, 0.1667, 0.3593], ["C", 0.8333, 0.5, 0.3593], ["C", 0.0, 0.8333, 0.3593], ["C", 0.0, 0.3333, 0.3593], ["H", 0.1667, 0.6667, 0.3363], ["H", 0.3333, 0.0, 0.3363], ["H", 0.1667, 0.1667, 0.3363], ["H", 0.3333, 0.5, 0.3363], ["H", 0.5, 0.8333, 0.3363], ["H", 0.5, 0.3333, 0.3363], ["H", 0.6667, 0.6667, 0.3363], ["H", 0.8333, 0.0, 0.3363], ["H", 0.6667, 0.1667, 0.3363], ["H", 0.8333, 0.5, 0.3363], ["H", 0.0, 0.8333, 0.3363], ["H", 0.0, 0.3333, 0.3363], ["Si", 0.0018, 0.5048, 0.0005], ["Si", 0.1671, 0.8338, 0.0012], ["Si", 0.0003, 0.0001, 0.9993], ["Si", 0.1717, 0.3365, 0.0019], ["Si", 0.3349, 0.6694, 0.0004], ["Si", 0.3371, 0.1697, 0.9995], ["Si", 0.502, 0.504, 0.9983], ["Si", 0.6659, 0.8353, 0.9992], ["Si", 0.5017, 0.0035, 0.0023], ["Si", 0.6718, 0.3384, 0.0002], ["Si", 0.8295, 0.6622, 0.0001], ["Si", 0.837, 0.1684, 0.0015], ["C", 0.1677, 0.6678, 0.0142], ["C", 0.3331, 0.0021, 0.014], ["C", 0.1686, 0.1663, 0.0128], ["C", 0.3369, 0.5036, 0.0136], ["C", 0.5003, 0.8352, 0.0138], ["C", 0.5033, 0.3366, 0.0127], ["C", 0.6667, 0.6686, 0.0131], ["C", 0.8355, 0.0017, 0.0136], ["C", 0.6711, 0.1708, 0.0137], ["C", 0.8355, 0.5007, 0.0141], ["C", 0.9985, 0.833, 0.0126], ["C", 0.0022, 0.3367, 0.0137], ["Si", 0.1668, 0.6667, 0.0546], ["Si", 0.333, 0.0004, 0.0545], ["Si", 0.167, 0.1661, 0.0541], ["Si", 0.3346, 0.501, 0.0543], ["Si", 0.5, 0.8332, 0.0544], ["Si", 0.5007, 0.3342, 0.0538], ["Si", 0.6663, 0.6668, 0.0538], ["Si", 0.8337, 0.9999, 0.0543], ["Si", 0.6677, 0.1677, 0.0546], ["Si", 0.8334, 0.4999, 0.0546], ["Si", 0.9993, 0.8333, 0.054], ["Si", 0.0002, 0.3341, 0.0546], ["C", 0.1667, 0.5, 0.0676], ["C", 0.3333, 0.8333, 0.0676], ["C", 0.1667, 1.0, 0.0676], ["C", 0.3333, 0.3333, 0.0676], ["C", 0.5, 0.6667, 0.0676], ["C", 0.5, 0.1667, 0.0676], ["C", 0.6667, 0.5, 0.0676], ["C", 0.8333, 0.8333, 0.0676], ["C", 0.6667, 1.0, 0.0676], ["C", 0.8333, 0.3333, 0.0676], ["C", 0.0, 0.6667, 0.0676], ["C", 0.0, 0.1667, 0.0676], ["Si", 0.1667, 0.5, 0.1083], ["Si", 0.3333, 0.8333, 0.1083], ["Si", 0.1667, 1.0, 0.1083], ["Si", 0.3333, 0.3333, 0.1083], ["Si", 0.5, 0.6667, 0.1083], ["Si", 0.5, 0.1667, 0.1083], ["Si", 0.6667, 0.5, 0.1083], ["Si", 0.8333, 0.8333, 0.1083], ["Si", 0.6667, 1.0, 0.1083], ["Si", 0.8333, 0.3333, 0.1083], ["Si", 0.0, 0.6667, 0.1083], ["Si", 0.0, 0.1667, 0.1083], ["C", 0.1667, 0.6667, 0.1219], ["C", 0.3333, 0.0, 0.1219], ["C", 0.1667, 0.1667, 0.1219], ["C", 0.3333, 0.5, 0.1219], ["C", 0.5, 0.8333, 0.1219], ["C", 0.5, 0.3333, 0.1219], ["C", 0.6667, 0.6667, 0.1219], ["C", 0.8333, 0.0, 0.1219], ["C", 0.6667, 0.1667, 0.1219], ["C", 0.8333, 0.5, 0.1219], ["C", 0.0, 0.8333, 0.1219], ["C", 0.0, 0.3333, 0.1219], ["Si", 0.1667, 0.6667, 0.1625], ["Si", 0.3333, 0.0, 0.1625], ["Si", 0.1667, 0.1667, 0.1625], ["Si", 0.3333, 0.5, 0.1625], ["Si", 0.5, 0.8333, 0.1625], ["Si", 0.5, 0.3333, 0.1625], ["Si", 0.6667, 0.6667, 0.1625], ["Si", 0.8333, 0.0, 0.1625], ["Si", 0.6667, 0.1667, 0.1625], ["Si", 0.8333, 0.5, 0.1625], ["Si", 0.0, 0.8333, 0.1625], ["Si", 0.0, 0.3333, 0.1625], ["C", 1.0, 0.5, 0.1759], ["C", 0.1667, 0.8333, 0.1759], ["C", 0.0, 0.0, 0.1759], ["C", 0.1667, 0.3333, 0.1759], ["C", 0.3333, 0.6667, 0.1759], ["C", 0.3333, 0.1667, 0.1759], ["C", 0.5, 0.5, 0.1759], ["C", 0.6667, 0.8333, 0.1759], ["C", 0.5, 1.0, 0.1759], ["C", 0.6667, 0.3333, 0.1759], ["C", 0.8333, 0.6667, 0.1759], ["C", 0.8333, 0.1667, 0.1759], ["Si", 1.0, 0.5, 0.2167], ["Si", 0.1667, 0.8333, 0.2167], ["Si", 0.0, 0.0, 0.2167], ["Si", 0.1667, 0.3333, 0.2167], ["Si", 0.3333, 0.6667, 0.2167], ["Si", 0.3333, 0.1667, 0.2167], ["Si", 0.5, 0.5, 0.2167], ["Si", 0.6667, 0.8333, 0.2167], ["Si", 0.5, 1.0, 0.2167], ["Si", 0.6667, 0.3333, 0.2167], ["Si", 0.8333, 0.6667, 0.2167], ["Si", 0.8333, 0.1667, 0.2167], ["C", 0.1667, 0.6667, 0.2302], ["C", 0.3333, 0.0, 0.2302], ["C", 0.1667, 0.1667, 0.2302], ["C", 0.3333, 0.5, 0.2302], ["C", 0.5, 0.8333, 0.2302], ["C", 0.5, 0.3333, 0.2302], ["C", 0.6667, 0.6667, 0.2302], ["C", 0.8333, 0.0, 0.2302], ["C", 0.6667, 0.1667, 0.2302], ["C", 0.8333, 0.5, 0.2302], ["C", 0.0, 0.8333, 0.2302], ["C", 0.0, 0.3333, 0.2302], ["H", 0.1667, 0.6667, 0.2533], ["H", 0.3333, 0.0, 0.2533], ["H", 0.1667, 0.1667, 0.2533], ["H", 0.3333, 0.5, 0.2533], ["H", 0.5, 0.8333, 0.2533], ["H", 0.5, 0.3333, 0.2533], ["H", 0.6667, 0.6667, 0.2533], ["H", 0.8333, 0.0, 0.2533], ["H", 0.6667, 0.1667, 0.2533], ["H", 0.8333, 0.5, 0.2533], ["H", 0.0, 0.8333, 0.2533], ["H", 0.0, 0.3333, 0.2533], ["O", 0.1657, 0.3389, 0.9669], ["O", 0.4489, 0.6502, 0.9049], ["Pr", 0.7095, 0.805, 0.8028], ["Al", 0.8413, 0.5113, 0.6392], ["O", 0.3473, 0.7879, 0.7877], ["N", 0.8507, 0.2004, 0.869], ["Pr", 0.2148, 0.0351, 0.7093], ["Pr", 0.4339, 0.0113, 0.7652], ["Al", 0.9763, 0.9267, 0.8487], ["Al", 0.6521, 0.9962, 0.6388], ["Al", 0.0329, 0.4445, 0.7766], ["O", 0.4155, 0.216, 0.8548], ["Pr", 0.3048, 0.6809, 0.7311], ["O", 0.2675, 0.0914, 0.7651], ["O", 0.9002, 0.663, 0.9162], ["N", 0.6698, 0.8503, 0.9631], ["O", 0.6754, 0.3369, 0.9635], ["O", 0.4625, 0.6619, 0.8275], ["O", 0.1653, 0.821, 0.966], ["O", 0.9904, 0.5823, 0.7745], ["O", 0.5635, 0.9402, 0.8772], ["Al", 0.8344, 0.0019, 0.9493], ["O", 0.9315, 0.7938, 0.8225], ["O", 0.8834, 0.2237, 0.6925], ["Al", 0.5056, 0.338, 0.6416], ["Al", 0.5124, 0.0061, 0.6965], ["Al", 0.3658, 0.636, 0.7942], ["O", 0.1056, 0.1066, 0.841], ["O", 0.5328, 0.4314, 0.7369], ["O", 0.6912, 0.7253, 0.7122], ["O", 0.3529, 0.9487, 0.6754], ["N", 0.3573, 0.1634, 0.6292], ["O", 0.3527, 0.1741, 0.9638], ["Al", 0.5937, 0.3478, 0.7108], ["Pr", 0.3233, 0.3834, 0.9226], ["Al", 0.3415, 0.9905, 0.64], ["O", 0.5011, 0.4882, 0.6256], ["O", 0.3422, 0.6819, 0.6256], ["O", 0.9031, 0.3261, 0.8037], ["Pr", 0.5683, 0.6659, 0.6668], ["Pr", 0.6757, 0.6681, 0.927], ["Al", 0.0163, 0.3423, 0.9519], ["N", 0.2008, 0.4602, 0.7894], ["O", 0.6602, 0.845, 0.6249], ["O", 0.7735, 0.4113, 0.7221], ["O", 0.4847, 0.6409, 0.765], ["O", 0.9896, 0.9103, 0.7369], ["N", 0.8411, 0.6725, 0.6267], ["Pr", 0.3406, 0.6858, 0.8688], ["Pr", 0.0587, 0.3055, 0.8354], ["O", 0.4962, 0.4056, 0.8013], ["O", 0.0741, 0.5038, 0.8676], ["Pr", 0.6169, 0.2165, 0.874], ["O", 0.6308, 0.9716, 0.6752], ["O", 0.05, 0.8711, 0.8759], ["O", 0.5595, 0.4563, 0.9013], ["O", 0.9972, 0.9843, 0.6241], ["Pr", 0.5043, 0.8854, 0.9278], ["Pr", 0.938, 0.6715, 0.7126], ["O", 0.7915, 0.0209, 0.7772], ["Al", 0.9978, 0.8339, 0.6407], ["O", 0.2755, 0.375, 0.8659], ["O", 0.5077, 0.9139, 0.728], ["N", 0.1539, 0.3498, 0.6304], ["Pr", 0.8557, 0.0074, 0.7242], ["Pr", 0.5182, 0.4734, 0.8493], ["Al", 0.6231, 0.6252, 0.7445], ["O", 0.8601, 0.1743, 0.9643], ["O", 0.8021, 0.9055, 0.8535], ["O", 0.6443, 0.198, 0.7797], ["Pr", 0.9327, 0.6199, 0.8676], ["Pr", 0.0137, 0.1632, 0.6594], ["Pr", 0.3271, 0.3292, 0.7685], ["O", 0.8146, 0.6285, 0.9657], ["O", 0.5076, 0.0283, 0.9676], ["O", 0.4981, 0.1122, 0.9161], ["Al", 0.8478, 0.5076, 0.9406], ["O", 0.5041, 0.1566, 0.7132], ["O", 0.99, 0.9986, 0.9632], ["O", 0.7293, 0.4534, 0.8442], ["O", 0.7923, 0.9671, 0.9129], ["O", 0.0715, 0.3497, 0.9171], ["O", 0.1682, 0.848, 0.6251], ["O", 0.1005, 0.1628, 0.7062], ["O", 0.9218, 0.5476, 0.6722], ["Al", 0.9552, 0.3551, 0.8917], ["O", 0.811, 0.1453, 0.625], ["O", 0.5585, 0.4001, 0.6767], ["O", 0.8322, 0.3952, 0.9096], ["O", 0.1908, 0.8229, 0.7336], ["O", 0.023, 0.8731, 0.6769], ["Al", 0.7578, 0.008, 0.8769], ["O", 0.3671, 0.6187, 0.6881], ["Pr", 0.1598, 0.5483, 0.6588], ["Al", 0.1753, 0.6759, 0.9486], ["Al", 0.9086, 0.361, 0.7154], ["O", 0.2342, 0.7544, 0.9145], ["O", 0.0754, 0.5253, 0.7137], ["Al", 0.8004, 0.1876, 0.7784], ["Pr", 0.0499, 0.8272, 0.7768], ["O", 0.3255, 0.6769, 0.965], ["O", 0.498, 0.5064, 0.9633], ["O", 0.9264, 0.2957, 0.7507], ["O", 0.6733, 0.3563, 0.6254], ["O", 0.4993, 0.998, 0.6231], ["O", 0.2153, 0.1503, 0.9028], ["Al", 0.512, 0.1805, 0.9498], ["Al", 0.2493, 0.1906, 0.866], ["N", 0.7699, 0.6794, 0.7708], ["Pr", 0.1235, 0.928, 0.9223], ["Pr", 0.7327, 0.45, 0.7891], ["N", 0.0051, 0.5062, 0.9618], ["O", 0.9784, 0.4916, 0.622]]}, "structure_after_r2scan": {"lattice_angstrom": [[9.228, 5.328, 0.0], [-9.228, 5.328, 0.0], [0.0, 0.0, 46.484]], "sites_fractional": [["Si", 0.9962, 0.4964, 0.5871], ["Si", 0.1638, 0.8309, 0.588], ["Si", 0.9995, 0.9985, 0.589], ["Si", 0.1641, 0.336, 0.5943], ["Si", 0.3334, 0.6674, 0.591], ["Si", 0.3334, 0.1657, 0.5918], ["Si", 0.4971, 0.4985, 0.5902], ["Si", 0.665, 0.8314, 0.5892], ["Si", 0.4987, 0.9985, 0.5869], ["Si", 0.6665, 0.3351, 0.5884], ["Si", 0.8314, 0.6668, 0.5898], ["Si", 0.8317, 0.1639, 0.5898], ["C", 0.1659, 0.6655, 0.576], ["C", 0.3314, 0.9987, 0.576], ["C", 0.1672, 0.1683, 0.5782], ["C", 0.3316, 0.4996, 0.5775], ["C", 0.4996, 0.8326, 0.5755], ["C", 0.498, 0.3321, 0.5764], ["C", 0.664, 0.6652, 0.5766], ["C", 0.8327, 0.9984, 0.576], ["C", 0.6662, 0.1673, 0.5761], ["C", 0.8306, 0.5, 0.5748], ["C", 0.9988, 0.8324, 0.5753], ["C", 0.9978, 0.3297, 0.5763], ["Si", 0.167, 0.6665, 0.5354], ["Si", 0.3326, 1.0, 0.5352], ["Si", 0.1673, 0.1679, 0.5366], ["Si", 0.3325, 0.4995, 0.5365], ["Si", 0.4997, 0.8324, 0.5352], ["Si", 0.499, 0.333, 0.5357], ["Si", 0.6659, 0.6663, 0.5357], ["Si", 0.8335, 0.9999, 0.5355], ["Si", 0.6672, 0.1673, 0.5352], ["Si", 0.8324, 0.5001, 0.5349], ["Si", 0.9996, 0.8329, 0.5351], ["Si", 0.9999, 0.3318, 0.5358], ["C", 0.1667, 0.5, 0.522], ["C", 0.3333, 0.8333, 0.522], ["C", 0.1667, 1.0, 0.522], ["C", 0.3333, 0.3333, 0.522], ["C", 0.5, 0.6667, 0.522], ["C", 0.5, 0.1667, 0.522], ["C", 0.6667, 0.5, 0.522], ["C", 0.8333, 0.8333, 0.522], ["C", 0.6667, 1.0, 0.522], ["C", 0.8333, 0.3333, 0.522], ["C", 0.0, 0.6667, 0.522], ["C", 0.0, 0.1667, 0.522], ["Si", 0.1667, 0.5, 0.4812], ["Si", 0.3333, 0.8333, 0.4812], ["Si", 0.1667, 1.0, 0.4812], ["Si", 0.3333, 0.3333, 0.4812], ["Si", 0.5, 0.6667, 0.4812], ["Si", 0.5, 0.1667, 0.4812], ["Si", 0.6667, 0.5, 0.4812], ["Si", 0.8333, 0.8333, 0.4812], ["Si", 0.6667, 1.0, 0.4812], ["Si", 0.8333, 0.3333, 0.4812], ["Si", 0.0, 0.6667, 0.4812], ["Si", 0.0, 0.1667, 0.4812], ["C", 0.1667, 0.6667, 0.4676], ["C", 0.3333, 0.0, 0.4676], ["C", 0.1667, 0.1667, 0.4676], ["C", 0.3333, 0.5, 0.4676], ["C", 0.5, 0.8333, 0.4676], ["C", 0.5, 0.3333, 0.4676], ["C", 0.6667, 0.6667, 0.4676], ["C", 0.8333, 0.0, 0.4676], ["C", 0.6667, 0.1667, 0.4676], ["C", 0.8333, 0.5, 0.4676], ["C", 0.0, 0.8333, 0.4676], ["C", 0.0, 0.3333, 0.4676], ["Si", 0.1667, 0.6667, 0.427], ["Si", 0.3333, 0.0, 0.427], ["Si", 0.1667, 0.1667, 0.427], ["Si", 0.3333, 0.5, 0.427], ["Si", 0.5, 0.8333, 0.427], ["Si", 0.5, 0.3333, 0.427], ["Si", 0.6667, 0.6667, 0.427], ["Si", 0.8333, 0.0, 0.427], ["Si", 0.6667, 0.1667, 0.427], ["Si", 0.8333, 0.5, 0.427], ["Si", 0.0, 0.8333, 0.427], ["Si", 0.0, 0.3333, 0.427], ["C", 1.0, 0.5, 0.4136], ["C", 0.1667, 0.8333, 0.4136], ["C", 0.0, 0.0, 0.4136], ["C", 0.1667, 0.3333, 0.4136], ["C", 0.3333, 0.6667, 0.4136], ["C", 0.3333, 0.1667, 0.4136], ["C", 0.5, 0.5, 0.4136], ["C", 0.6667, 0.8333, 0.4136], ["C", 0.5, 1.0, 0.4136], ["C", 0.6667, 0.3333, 0.4136], ["C", 0.8333, 0.6667, 0.4136], ["C", 0.8333, 0.1667, 0.4136], ["Si", 1.0, 0.5, 0.3729], ["Si", 0.1667, 0.8333, 0.3729], ["Si", 0.0, 0.0, 0.3729], ["Si", 0.1667, 0.3333, 0.3729], ["Si", 0.3333, 0.6667, 0.3729], ["Si", 0.3333, 0.1667, 0.3729], ["Si", 0.5, 0.5, 0.3729], ["Si", 0.6667, 0.8333, 0.3729], ["Si", 0.5, 1.0, 0.3729], ["Si", 0.6667, 0.3333, 0.3729], ["Si", 0.8333, 0.6667, 0.3729], ["Si", 0.8333, 0.1667, 0.3729], ["C", 0.1667, 0.6667, 0.3593], ["C", 0.3333, 0.0, 0.3593], ["C", 0.1667, 0.1667, 0.3593], ["C", 0.3333, 0.5, 0.3593], ["C", 0.5, 0.8333, 0.3593], ["C", 0.5, 0.3333, 0.3593], ["C", 0.6667, 0.6667, 0.3593], ["C", 0.8333, 0.0, 0.3593], ["C", 0.6667, 0.1667, 0.3593], ["C", 0.8333, 0.5, 0.3593], ["C", 0.0, 0.8333, 0.3593], ["C", 0.0, 0.3333, 0.3593], ["H", 0.1667, 0.6667, 0.3363], ["H", 0.3333, 0.0, 0.3363], ["H", 0.1667, 0.1667, 0.3363], ["H", 0.3333, 0.5, 0.3363], ["H", 0.5, 0.8333, 0.3363], ["H", 0.5, 0.3333, 0.3363], ["H", 0.6667, 0.6667, 0.3363], ["H", 0.8333, 0.0, 0.3363], ["H", 0.6667, 0.1667, 0.3363], ["H", 0.8333, 0.5, 0.3363], ["H", 0.0, 0.8333, 0.3363], ["H", 0.0, 0.3333, 0.3363], ["Si", 0.0013, 0.5033, 0.0002], ["Si", 0.1665, 0.8326, 0.001], ["Si", 0.9998, 0.998, 0.9988], ["Si", 0.1717, 0.3352, 0.0014], ["Si", 0.3347, 0.6686, 0.0003], ["Si", 0.3366, 0.1682, 0.9993], ["Si", 0.5012, 0.5021, 0.998], ["Si", 0.6648, 0.8335, 0.9988], ["Si", 0.5008, 0.0012, 0.002], ["Si", 0.6705, 0.3362, 0.9999], ["Si", 0.8285, 0.6604, 1.0], ["Si", 0.8363, 0.1663, 0.001], ["C", 0.1673, 0.6667, 0.0141], ["C", 0.3325, 0.0006, 0.0139], ["C", 0.168, 0.1651, 0.0125], ["C", 0.3362, 0.5023, 0.0134], ["C", 0.4999, 0.8339, 0.0138], ["C", 0.5026, 0.3351, 0.0127], ["C", 0.6661, 0.6671, 0.013], ["C", 0.8352, 0.0002, 0.0133], ["C", 0.6707, 0.169, 0.0135], ["C", 0.8347, 0.4988, 0.0141], ["C", 0.998, 0.8315, 0.0125], ["C", 0.0018, 0.3351, 0.0134], ["Si", 0.1666, 0.6664, 0.0544], ["Si", 0.3328, 0.0001, 0.0543], ["Si", 0.1669, 0.1658, 0.0538], ["Si", 0.3345, 0.5009, 0.054], ["Si", 0.4998, 0.8329, 0.0542], ["Si", 0.5006, 0.334, 0.0537], ["Si", 0.6662, 0.6666, 0.0536], ["Si", 0.8336, 0.9997, 0.054], ["Si", 0.6678, 0.1674, 0.0543], ["Si", 0.8333, 0.4994, 0.0544], ["Si", 0.9991, 0.8331, 0.0538], ["Si", 0.0, 0.3338, 0.0543], ["C", 0.1667, 0.5, 0.0676], ["C", 0.3333, 0.8333, 0.0676], ["C", 0.1667, 1.0, 0.0676], ["C", 0.3333, 0.3333, 0.0676], ["C", 0.5, 0.6667, 0.0676], ["C", 0.5, 0.1667, 0.0676], ["C", 0.6667, 0.5, 0.0676], ["C", 0.8333, 0.8333, 0.0676], ["C", 0.6667, 1.0, 0.0676], ["C", 0.8333, 0.3333, 0.0676], ["C", 0.0, 0.6667, 0.0676], ["C", 0.0, 0.1667, 0.0676], ["Si", 0.1667, 0.5, 0.1083], ["Si", 0.3333, 0.8333, 0.1083], ["Si", 0.1667, 1.0, 0.1083], ["Si", 0.3333, 0.3333, 0.1083], ["Si", 0.5, 0.6667, 0.1083], ["Si", 0.5, 0.1667, 0.1083], ["Si", 0.6667, 0.5, 0.1083], ["Si", 0.8333, 0.8333, 0.1083], ["Si", 0.6667, 1.0, 0.1083], ["Si", 0.8333, 0.3333, 0.1083], ["Si", 0.0, 0.6667, 0.1083], ["Si", 0.0, 0.1667, 0.1083], ["C", 0.1667, 0.6667, 0.1219], ["C", 0.3333, 0.0, 0.1219], ["C", 0.1667, 0.1667, 0.1219], ["C", 0.3333, 0.5, 0.1219], ["C", 0.5, 0.8333, 0.1219], ["C", 0.5, 0.3333, 0.1219], ["C", 0.6667, 0.6667, 0.1219], ["C", 0.8333, 0.0, 0.1219], ["C", 0.6667, 0.1667, 0.1219], ["C", 0.8333, 0.5, 0.1219], ["C", 0.0, 0.8333, 0.1219], ["C", 0.0, 0.3333, 0.1219], ["Si", 0.1667, 0.6667, 0.1625], ["Si", 0.3333, 0.0, 0.1625], ["Si", 0.1667, 0.1667, 0.1625], ["Si", 0.3333, 0.5, 0.1625], ["Si", 0.5, 0.8333, 0.1625], ["Si", 0.5, 0.3333, 0.1625], ["Si", 0.6667, 0.6667, 0.1625], ["Si", 0.8333, 0.0, 0.1625], ["Si", 0.6667, 0.1667, 0.1625], ["Si", 0.8333, 0.5, 0.1625], ["Si", 0.0, 0.8333, 0.1625], ["Si", 0.0, 0.3333, 0.1625], ["C", 1.0, 0.5, 0.1759], ["C", 0.1667, 0.8333, 0.1759], ["C", 0.0, 0.0, 0.1759], ["C", 0.1667, 0.3333, 0.1759], ["C", 0.3333, 0.6667, 0.1759], ["C", 0.3333, 0.1667, 0.1759], ["C", 0.5, 0.5, 0.1759], ["C", 0.6667, 0.8333, 0.1759], ["C", 0.5, 1.0, 0.1759], ["C", 0.6667, 0.3333, 0.1759], ["C", 0.8333, 0.6667, 0.1759], ["C", 0.8333, 0.1667, 0.1759], ["Si", 1.0, 0.5, 0.2167], ["Si", 0.1667, 0.8333, 0.2167], ["Si", 0.0, 0.0, 0.2167], ["Si", 0.1667, 0.3333, 0.2167], ["Si", 0.3333, 0.6667, 0.2167], ["Si", 0.3333, 0.1667, 0.2167], ["Si", 0.5, 0.5, 0.2167], ["Si", 0.6667, 0.8333, 0.2167], ["Si", 0.5, 1.0, 0.2167], ["Si", 0.6667, 0.3333, 0.2167], ["Si", 0.8333, 0.6667, 0.2167], ["Si", 0.8333, 0.1667, 0.2167], ["C", 0.1667, 0.6667, 0.2302], ["C", 0.3333, 0.0, 0.2302], ["C", 0.1667, 0.1667, 0.2302], ["C", 0.3333, 0.5, 0.2302], ["C", 0.5, 0.8333, 0.2302], ["C", 0.5, 0.3333, 0.2302], ["C", 0.6667, 0.6667, 0.2302], ["C", 0.8333, 0.0, 0.2302], ["C", 0.6667, 0.1667, 0.2302], ["C", 0.8333, 0.5, 0.2302], ["C", 0.0, 0.8333, 0.2302], ["C", 0.0, 0.3333, 0.2302], ["H", 0.1667, 0.6667, 0.2533], ["H", 0.3333, 0.0, 0.2533], ["H", 0.1667, 0.1667, 0.2533], ["H", 0.3333, 0.5, 0.2533], ["H", 0.5, 0.8333, 0.2533], ["H", 0.5, 0.3333, 0.2533], ["H", 0.6667, 0.6667, 0.2533], ["H", 0.8333, 0.0, 0.2533], ["H", 0.6667, 0.1667, 0.2533], ["H", 0.8333, 0.5, 0.2533], ["H", 0.0, 0.8333, 0.2533], ["H", 0.0, 0.3333, 0.2533], ["O", 0.1666, 0.338, 0.9664], ["O", 0.4494, 0.6438, 0.9064], ["Pr", 0.7095, 0.7888, 0.8022], ["Al", 0.8413, 0.507, 0.6391], ["O", 0.3421, 0.768, 0.7873], ["N", 0.8459, 0.1948, 0.8694], ["Pr", 0.2082, 0.0166, 0.7105], ["Pr", 0.4274, 0.9908, 0.7647], ["Al", 0.975, 0.9221, 0.8486], ["Al", 0.6492, 0.9889, 0.6392], ["Al", 0.0277, 0.4202, 0.7759], ["O", 0.4119, 0.2079, 0.8557], ["Pr", 0.2975, 0.658, 0.732], ["O", 0.2611, 0.0716, 0.7649], ["O", 0.8996, 0.6649, 0.9167], ["N", 0.6681, 0.8477, 0.9627], ["O", 0.6739, 0.3325, 0.9633], ["O", 0.463, 0.6476, 0.8275], ["O", 0.163, 0.8183, 0.9657], ["O", 0.987, 0.5594, 0.7742], ["O", 0.5579, 0.9295, 0.8769], ["Al", 0.8333, 0.9975, 0.9487], ["O", 0.9324, 0.7893, 0.8224], ["O", 0.8707, 0.1994, 0.6919], ["Al", 0.5054, 0.3349, 0.6416], ["Al", 0.5029, 0.9888, 0.6964], ["Al", 0.3644, 0.6186, 0.7942], ["O", 0.1021, 0.1048, 0.8421], ["O", 0.5276, 0.4157, 0.7364], ["O", 0.6895, 0.7109, 0.7118], ["O", 0.3467, 0.9425, 0.6751], ["N", 0.357, 0.1613, 0.6289], ["O", 0.3524, 0.171, 0.9636], ["Al", 0.5892, 0.3326, 0.7105], ["Pr", 0.3243, 0.3812, 0.9229], ["Al", 0.3398, 0.9881, 0.64], ["O", 0.5018, 0.4863, 0.6258], ["O", 0.3361, 0.679, 0.6256], ["O", 0.8985, 0.3018, 0.803], ["Pr", 0.5652, 0.6618, 0.6667], ["Pr", 0.6735, 0.6644, 0.9279], ["Al", 0.0171, 0.3405, 0.9514], ["N", 0.1995, 0.4407, 0.7884], ["O", 0.6577, 0.8388, 0.6248], ["O", 0.7695, 0.3948, 0.7211], ["O", 0.4842, 0.6261, 0.7649], ["O", 0.9854, 0.8902, 0.7369], ["N", 0.8413, 0.6682, 0.6265], ["Pr", 0.3436, 0.6776, 0.8688], ["Pr", 0.0576, 0.3, 0.8361], ["O", 0.4983, 0.3917, 0.8022], ["O", 0.0738, 0.5003, 0.8667], ["Pr", 0.6181, 0.2175, 0.8755], ["O", 0.6181, 0.9488, 0.675], ["O", 0.052, 0.868, 0.8755], ["O", 0.5618, 0.4495, 0.9018], ["O", 0.9943, 0.9793, 0.6244], ["Pr", 0.5031, 0.8789, 0.9279], ["Pr", 0.9363, 0.6552, 0.7128], ["O", 0.7821, 0.9969, 0.7751], ["Al", 0.9966, 0.8285, 0.6409], ["O", 0.2765, 0.3722, 0.8667], ["O", 0.496, 0.8949, 0.7275], ["N", 0.152, 0.3442, 0.6307], ["Pr", 0.8526, 0.9912, 0.7241], ["Pr", 0.5162, 0.4614, 0.8492], ["Al", 0.6216, 0.609, 0.7442], ["O", 0.8611, 0.1716, 0.9638], ["O", 0.7994, 0.8993, 0.8527], ["O", 0.6387, 0.1788, 0.7793], ["Pr", 0.9331, 0.6166, 0.8689], ["Pr", 0.0145, 0.1539, 0.6593], ["Pr", 0.3288, 0.3137, 0.7686], ["O", 0.8111, 0.6241, 0.9657], ["O", 0.5059, 0.0234, 0.9673], ["O", 0.4956, 0.105, 0.9163], ["Al", 0.8473, 0.5071, 0.9406], ["O", 0.4963, 0.1407, 0.7134], ["O", 0.9887, 0.9933, 0.9626], ["O", 0.7319, 0.4486, 0.8444], ["O", 0.7851, 0.9561, 0.9125], ["O", 0.0733, 0.351, 0.9167], ["O", 0.1673, 0.848, 0.6247], ["O", 0.0966, 0.1489, 0.7059], ["O", 0.9251, 0.5399, 0.6715], ["Al", 0.9542, 0.3516, 0.8915], ["O", 0.8083, 0.1378, 0.6252], ["O", 0.5588, 0.3918, 0.6768], ["O", 0.8344, 0.3987, 0.9088], ["O", 0.1839, 0.8003, 0.7334], ["O", 0.0188, 0.8628, 0.6772], ["Al", 0.7526, 0.9998, 0.8763], ["O", 0.3608, 0.605, 0.6883], ["Pr", 0.1562, 0.538, 0.6586], ["Al", 0.1753, 0.6745, 0.9485], ["Al", 0.9017, 0.3399, 0.7149], ["O", 0.2353, 0.754, 0.9145], ["O", 0.0694, 0.5023, 0.7131], ["Al", 0.793, 0.165, 0.7777], ["Pr", 0.0425, 0.8037, 0.7765], ["O", 0.326, 0.6776, 0.9649], ["O", 0.4966, 0.5034, 0.9631], ["O", 0.9187, 0.2723, 0.75], ["O", 0.673, 0.3537, 0.625], ["O", 0.4986, 0.9955, 0.6233], ["O", 0.2143, 0.148, 0.9037], ["Al", 0.5104, 0.175, 0.9498], ["Al", 0.2473, 0.186, 0.8671], ["N", 0.769, 0.6577, 0.7704], ["Pr", 0.1261, 0.9236, 0.9222], ["Pr", 0.7314, 0.4297, 0.7906], ["N", 0.0045, 0.5039, 0.9615], ["O", 0.9793, 0.4908, 0.6216]]}, "definitions": "The barrier for holes is the channel's valence edge less the insulator's, and that for electrons is the insulator's conduction edge less the channel's. By our own rule, the glass's valence edge passes over one filled level for every 20 anions, which in oxides usually puts it 0.2 to 0.7 eV under the highest, and with nitrogen can put it further. Its conduction edge passes over up to as many empty levels that are spread over fewer than ten atoms.", "run_times": ["r²SCAN and HSE06 on the channel's crystal in our DFT code (8 atoms): 8 s on 16 vCPUs (Intel Xeon).", "melt, quench and vibrations of the glass with PET-MAD, 6 runs (107 atoms): 2,392 to 2,461 s each on 4 vCPUs (AMD EPYC).", "r²SCAN relaxation of the glass in our DFT code, 6 runs (107 atoms): 194 to 484 s each on 16 vCPUs (AMD EPYC, Intel Xeon).", "levels of the glass in our DFT code, once with HSE06 and twice with dielectric-dependent PBE0, 6 runs (107 atoms): 194 to 352 s each on 16 vCPUs (AMD EPYC).", "melt and quench of the insulator on the channel with PET-MAD, 10 runs (281 atoms): 1,288 to 14,490 s each on 16 vCPUs (AMD EPYC).", "r²SCAN relaxation of the stack in our DFT code, 10 runs (377 atoms): 204 to 873 s each on 16 vCPUs (AMD EPYC, Intel Xeon)."]}